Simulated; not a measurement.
{"property": "hyperfine couplings of a paramagnetic defect, as ESR and ENDOR would see them", "host": "β-Ga₂O₃", "formula": "Ga2O3", "defect": "N on a site of O next to S on a site of O", "symbol": "N_O–S_O", "charge": 0, "spin_S": "1/2", "lies_on": "site 1 of O's 3 kinds (3 Ga at a mean 1.91 Å in the crystal) and site 3 of O's 3 kinds (3 Ga at a mean 1.87 Å in the crystal)", "method": "Every coupling is calculated by DFT, and not measured, in the plane-wave PAW program VASP 6.6.1 (a patched build), with the tensors as in Szász, Hornos, Marsman and Gali (Phys. Rev. B 88, 075202). Each is under its method's name: the screened hybrid HSE06; DD-PBE0, an unscreened hybrid with a share of 1/ε∞ = 0.265 of exact exchange (with ε∞ from r²SCAN in our DFT code); the meta-GGA r²SCAN; or the GGA PBEsol. With less exact exchange a trapped carrier tends to spread further. The cell has 170 sites, on r²SCAN's lattice from our DFT code, with the Γ point alone, a cutoff of 405 eV and the PAW files Ga_d_GW, N, O and S_GW. The starting structure and the spin came from an earlier search over sites, shapes and spins, in r²SCAN and HSE06 in our DFT code. HSE06 relaxed it at that spin, aiming at forces under 0.05 eV/Å. Each method was then made self-consistent at that one structure and spin, from HSE06's orbitals. The contact term includes VASP's perturbative term for the core's polarisation at N and O, which VASP finds with a GGA's potential in every method. It leaves out the frozen core's polarisation at Ga and S. The calculation is scalar-relativistic, with no spin–orbit coupling, and so has no g shift and no orbital term. It has no vibrations either. Nuclear spins, moments and abundances are from EasySpin's table, after Stone (IAEA INDC(NDS)-0658 and 0650).", "lab_check": "For nuclei other than transition-metal guests' own, the method passed its check against 73 measured couplings of 45 centres: HSE06's median error in a coupling's size was 7%, with 65 within 30%. DD-PBE0's was 7%, r²SCAN's 10% and PBEsol's 19%. HSE06's median error in 16 measured quadrupole couplings' sizes was 8%, and 58 of 71 centres had the point group of their source's model. Signs weren't checked, and many of the measured values were read from abstracts or from others' tables. Another 8 measured centres have no finished calculation.", "known_error": "In tests in HSE06 on a few centres, the largest coupling of the atom with the most spin changed by up to 7% in a cell twice as large (5 centres, in SiC, AlN, Si₃N₄ and HfO₂), by up to 3% with a higher cutoff and finer grids (9 centres), and by under 1% when relaxed further (10). In the first two of those tests, weaker couplings changed by up to 11% and 6%. All of those were at the Γ point. For five more centres in smaller cells of InGaZnO₄, In₂O₃ and ZnO, three of them at a mean-value point, the higher cutoff and finer grids changed none by over 4%. In narrower gaps the spin reaches further, and the errors are larger: for Se⁺ in Si, in PBEsol, 512 sites on a mesh changed the nearest Si's coupling by about 20%, and a weaker one by over a factor of two. Each PAW file was tested on a few small radicals or free ions, against all-electron X2C in PySCF in the same functional, with the coupling's operator by our own code. Each isotope below has VASP's error in a for the worst test with s-like spin, and for the worst with pure p or d spin, whose a comes from polarisation alone, where there was such a test. Those errors are percentages of the all-electron HSE06 value, and a positive one lies on the side away from zero. With p or d spin, much of r²SCAN's and PBEsol's difference from HSE06 in a is this error in the core's treatment, so b and the atoms' spins compare the functionals more fairly. The field gradients weren't tested in that way. Quadrupole couplings of B, Zn, Ga, Ge and In may be somewhat off. Searching 61 defects again, with three times the random moves, found a lower state at 7 of their 183 stable charges (4%).", "definitions": "Couplings are for H = S·A·I, with the state's whole spin S, and include the sign of the isotope's magnetic moment. The isotropic part a is the contact term. The axial part b is half of the dipolar principal value of largest size, so an axial tensor has a + 2b along its axis and a − b across it. At g = 2, 28.0 MHz splits a line by 1 mT. Vzz is the electric field gradient's principal value of largest size, and η is |Vxx − Vyy|/|Vzz|. In the methods other than HSE06, b and Vzz are from the principal values whose axes lie nearest to HSE06's. An atom's spin is the net spin, in electrons, of all the space that is nearer to it than to any other atom, so a vacancy's is shared among its neighbours. The parts by angular momentum are those within its PAW sphere, which misses much of a diffuse orbital and can take in some of a neighbour's. Places are in Å from the defect's middle. They and the axes are in the Cartesian frame of the primitive cell below. A small v is a vacancy.", "notes": ["In the search this charge was never the lowest, at any Fermi level in the gap, so it would be seen only out of equilibrium, as after light or irradiation."], "structure_in_HSE06": {"in_words": "One N lies on a 3-fold site of O, with 3 Ga at 1.86 to 1.94 Å. One S lies 0.42 Å from a 3-fold site of O, with 3 Ga at 2.19 to 2.28 Å and 2 O at 2.83 Å. Those two atoms are 3.21 Å apart.", "atoms_as_element_x_y_z_spin": ["N 0.96 0.78 1.02 0.87", "S -0.96 -0.78 -1.02 0.02", "Ga 0.00 -0.81 0.94 0.00", "Ga -0.11 2.29 0.62 0.00", "Ga 2.88 0.76 1.25 0.00", "Ga -0.16 -2.41 -2.40 0.00", "Ga -0.17 0.86 -2.40 0.00", "O 0.34 0.73 3.59 0.06"]}, "spin_on_all_atoms_by_element": {"HSE06": {"Ga": -0.01, "N": 0.87, "O": 0.12, "S": 0.02}, "DD-PBE0": {"Ga": -0.01, "N": 0.87, "O": 0.12, "S": 0.02}, "r²SCAN": {"Ga": -0.02, "N": 0.85, "O": 0.14, "S": 0.03}, "PBEsol": {"Ga": 0.0, "N": 0.77, "O": 0.2, "S": 0.04}}, "isotopes": {"¹⁴N": {"I": "1", "γ/2π_MHz/T": 3.078, "Q_barn": 0.02044, "natural_abundance_percent": 99.632, "tests_on_radicals": {"with s-like spin": {"all_electron_a_in_HSE06_MHz": 127, "VASP's_error_percent": {"HSE06": 2, "r²SCAN": 13, "PBEsol": 5}}, "with pure p spin": {"all_electron_a_in_HSE06_MHz": 26.2, "VASP's_error_percent": {"HSE06": 6, "r²SCAN": 67, "PBEsol": 22}}, "VASP's_error_in_b_in_HSE06_percent": 3}}, "³³S": {"I": "3/2", "γ/2π_MHz/T": 3.272, "Q_barn": -0.0678, "natural_abundance_percent": 0.76, "tests_on_radicals": {"with s-like spin": {"all_electron_a_in_HSE06_MHz": 230, "VASP's_error_percent": {"HSE06": 1, "r²SCAN": -3, "PBEsol": 3}}, "with pure p spin": {"all_electron_a_in_HSE06_MHz": 34.3, "VASP's_error_percent": {"HSE06": -1, "r²SCAN": -18, "PBEsol": 18}}, "VASP's_error_in_b_in_HSE06_percent": 0}}, "⁶⁹Ga": {"I": "3/2", "γ/2π_MHz/T": 10.248, "Q_barn": 0.171, "natural_abundance_percent": 60.108, "tests_on_radicals": {"with s-like spin": {"all_electron_a_in_HSE06_MHz": 1783, "VASP's_error_percent": {"HSE06": -1, "r²SCAN": -3, "PBEsol": 0}}, "with pure p spin": {"all_electron_a_in_HSE06_MHz": -310, "VASP's_error_percent": {"HSE06": 22, "r²SCAN": 31, "PBEsol": 5}}, "VASP's_error_in_b_in_HSE06_percent": -2}}, "¹⁷O": {"I": "5/2", "γ/2π_MHz/T": -5.774, "Q_barn": -0.0256, "natural_abundance_percent": 0.038, "tests_on_radicals": {"with s-like spin": {"all_electron_a_in_HSE06_MHz": -275, "VASP's_error_percent": {"HSE06": 3, "r²SCAN": 15, "PBEsol": 6}}, "with pure p spin": {"all_electron_a_in_HSE06_MHz": -58.8, "VASP's_error_percent": {"HSE06": 5, "r²SCAN": 69, "PBEsol": 19}}, "VASP's_error_in_b_in_HSE06_percent": 2}}}, "about_the_shells": "No symmetry was imposed on the runs. The approximate point group has those of the crystal's operations that keep the nearby atoms within 0.07 Å (0.2 Å in a flexible network, if its bonds match), and the main spins and their couplings within 15%, in HSE06 or on a mesh if one was run. Spins and tensors are averaged over it, since the supercell and its k-point often have less symmetry than the defect. Where they split like nuclei by more than that, the group found is too low. A shell is the nuclei of one element that lie about as far from the defect's middle and whose principal values match within about 5% of the largest, by symmetry or by chance. Its values are their mean, and its place, neighbours and axis are those of one of them. Only the defect's own atoms, those with the most spin and the most strongly coupled are given, and none that lies nearly as close to the defect's image in the next cell. The values are for one frozen structure, whose spin can be gathered on fewer atoms than ESR finds. A real centre that hops or tunnels between like distortions shows their average, and one on another of the host's sites may differ.", "approximate_point_group": "C1", "shells": [{"nucleus": "¹⁴N", "count": 1, "role": "the defect's own and the one with the most spin in HSE06", "place_Å": "0.96 0.78 1.02", "neighbours": "3 Ga at 1.86 to 1.94 Å", "spin_on_each_atom": {"HSE06": 0.87, "DD-PBE0": 0.874, "r²SCAN": 0.849, "PBEsol": 0.768}, "spin_in_its_sphere_in_HSE06": {"s": 0.023, "p": 0.567}, "isotropic_a_MHz": {"HSE06": 33.3, "DD-PBE0": 33.7, "r²SCAN": 60.5, "PBEsol": 24.5}, "core's_part_of_a_in_HSE06_MHz": -41.5, "axial_b_MHz": {"HSE06": 40.9, "DD-PBE0": 41.0, "r²SCAN": 40.5, "PBEsol": 36.1}, "principal_values_in_HSE06_MHz": [115, -7.57, -7.49], "axis_of_b_in_HSE06": "-0.15 0.12 0.98", "quadrupole_coupling_eQVzz/h_MHz": {"HSE06": 4.13, "DD-PBE0": 4.18, "r²SCAN": 3.91, "PBEsol": 3.28}, "η_in_HSE06": 0.09}, {"nucleus": "³³S", "count": 1, "role": "the defect's own", "place_Å": "-0.96 -0.78 -1.02", "from_the_nearest_atom_with_the_most_spin_Å": 3.21, "neighbours": "3 Ga at 2.19 to 2.28 Å", "spin_on_each_atom": {"HSE06": 0.023, "DD-PBE0": 0.022, "r²SCAN": 0.027, "PBEsol": 0.038}, "spin_in_its_sphere_in_HSE06": {"p": 0.017}, "isotropic_a_MHz": {"HSE06": 0.09, "DD-PBE0": 0.11, "r²SCAN": 0.83, "PBEsol": -0.43}, "axial_b_MHz": {"HSE06": 3.06, "DD-PBE0": 2.98, "r²SCAN": 3.4, "PBEsol": 4.57}, "principal_values_in_HSE06_MHz": [6.22, -3.04, -2.91], "axis_of_b_in_HSE06": "0.72 0.37 0.59", "quadrupole_coupling_eQVzz/h_MHz": {"HSE06": 7.66, "DD-PBE0": 7.7, "r²SCAN": 7.43, "PBEsol": 7.23}, "η_in_HSE06": 0.99}, {"nucleus": "⁶⁹Ga", "count": 1, "place_Å": "0.00 -0.81 0.94", "from_the_nearest_atom_with_the_most_spin_Å": 1.86, "neighbours": "2 O at 1.82 to 1.84 Å, 1 N at 1.86 Å and 1 S at 2.19 Å", "spin_on_each_atom": {"HSE06": -0.003, "DD-PBE0": -0.003, "r²SCAN": -0.005, "PBEsol": -0.001}, "spin_in_its_sphere_in_HSE06": {"s": -0.007, "p": -0.012, "d": 0.011}, "isotropic_a_MHz": {"HSE06": -132, "DD-PBE0": -132, "r²SCAN": -135, "PBEsol": -116}, "axial_b_MHz": {"HSE06": 2.68, "DD-PBE0": 2.72, "r²SCAN": 2.74, "PBEsol": 2.41}, "principal_values_in_HSE06_MHz": [-135, -133, -126], "axis_of_b_in_HSE06": "-0.53 -0.14 0.83", "quadrupole_coupling_eQVzz/h_MHz": {"HSE06": -21.6, "DD-PBE0": -21.6, "r²SCAN": -21.4, "PBEsol": -21.9}, "η_in_HSE06": 0.65}, {"nucleus": "⁶⁹Ga", "count": 1, "place_Å": "-0.11 2.29 0.62", "from_the_nearest_atom_with_the_most_spin_Å": 1.89, "neighbours": "3 O at 1.84 to 1.87 Å and 1 N at 1.89 Å", "spin_on_each_atom": {"HSE06": -0.001, "DD-PBE0": -0.001, "r²SCAN": -0.002, "PBEsol": 0.001}, "spin_in_its_sphere_in_HSE06": {"s": -0.007, "p": -0.009, "d": 0.009}, "isotropic_a_MHz": {"HSE06": -119, "DD-PBE0": -120, "r²SCAN": -125, "PBEsol": -106}, "axial_b_MHz": {"HSE06": 2.93, "DD-PBE0": 2.96, "r²SCAN": 3.16, "PBEsol": 2.79}, "principal_values_in_HSE06_MHz": [-124, -121, -113], "axis_of_b_in_HSE06": "-0.13 0.13 0.98", "quadrupole_coupling_eQVzz/h_MHz": {"HSE06": 15.2, "DD-PBE0": 15.3, "r²SCAN": 15.1, "PBEsol": 15.5}, "η_in_HSE06": 0.81}, {"nucleus": "⁶⁹Ga", "count": 1, "place_Å": "2.88 0.76 1.25", "from_the_nearest_atom_with_the_most_spin_Å": 1.94, "neighbours": "1 N at 1.94 Å and 5 O at 1.95 to 2.14 Å", "spin_on_each_atom": {"HSE06": -0.004, "DD-PBE0": -0.004, "r²SCAN": -0.005, "PBEsol": -0.003}, "spin_in_its_sphere_in_HSE06": {"s": -0.006, "p": -0.008, "d": 0.004}, "isotropic_a_MHz": {"HSE06": -112, "DD-PBE0": -113, "r²SCAN": -116, "PBEsol": -102}, "axial_b_MHz": {"HSE06": 1.79, "DD-PBE0": 1.83, "r²SCAN": 1.87, "PBEsol": 1.46}, "principal_values_in_HSE06_MHz": [-115, -113, -108], "axis_of_b_in_HSE06": "0.14 0.04 0.99", "quadrupole_coupling_eQVzz/h_MHz": {"HSE06": -27.5, "DD-PBE0": -27.7, "r²SCAN": -27.4, "PBEsol": -27.4}, "η_in_HSE06": 0.71}, {"nucleus": "¹⁷O", "count": 1, "place_Å": "0.34 0.73 3.59", "from_the_nearest_atom_with_the_most_spin_Å": 2.64, "neighbours": "3 Ga at 1.85 to 1.97 Å", "spin_on_each_atom": {"HSE06": 0.058, "DD-PBE0": 0.057, "r²SCAN": 0.068, "PBEsol": 0.09}, "spin_in_its_sphere_in_HSE06": {"s": 0.003, "p": 0.05}, "isotropic_a_MHz": {"HSE06": -22.2, "DD-PBE0": -22.4, "r²SCAN": -25.1, "PBEsol": -19.1}, "core's_part_of_a_in_HSE06_MHz": 8.51, "axial_b_MHz": {"HSE06": -10.4, "DD-PBE0": -10.2, "r²SCAN": -12.0, "PBEsol": -14.8}, "principal_values_in_HSE06_MHz": [-43.0, -11.8, -11.8], "axis_of_b_in_HSE06": "-0.23 -0.02 0.97", "quadrupole_coupling_eQVzz/h_MHz": {"HSE06": 5.48, "DD-PBE0": 5.5, "r²SCAN": 5.2, "PBEsol": 4.85}, "η_in_HSE06": 0.05}, {"nucleus": "⁶⁹Ga", "count": 1, "place_Å": "1.32 2.27 3.93", "from_the_nearest_atom_with_the_most_spin_Å": 3.29, "neighbours": "4 O at 1.83 to 1.86 Å", "spin_on_each_atom": {"HSE06": -0.001, "DD-PBE0": -0.001, "r²SCAN": -0.002, "PBEsol": -0.001}, "spin_in_its_sphere_in_HSE06": {"p": -0.001}, "isotropic_a_MHz": {"HSE06": -8.26, "DD-PBE0": -8.08, "r²SCAN": -9.89, "PBEsol": -11.4}, "axial_b_MHz": {"HSE06": 0.39, "DD-PBE0": 0.39, "r²SCAN": 0.43, "PBEsol": 0.47}, "principal_values_in_HSE06_MHz": [-8.76, -8.55, -7.47], "axis_of_b_in_HSE06": "-0.11 0.41 0.90", "quadrupole_coupling_eQVzz/h_MHz": {"HSE06": -14.5, "DD-PBE0": -14.5, "r²SCAN": -14.3, "PBEsol": -14.4}, "η_in_HSE06": 0.96}, {"nucleus": "¹⁷O", "count": 1, "place_Å": "1.71 0.76 -1.91", "from_the_nearest_atom_with_the_most_spin_Å": 3.03, "neighbours": "3 Ga at 1.84 to 1.94 Å", "spin_on_each_atom": {"HSE06": 0.016, "DD-PBE0": 0.016, "r²SCAN": 0.019, "PBEsol": 0.024}, "spin_in_its_sphere_in_HSE06": {"p": 0.013}, "isotropic_a_MHz": {"HSE06": -1.89, "DD-PBE0": -1.96, "r²SCAN": -2.72, "PBEsol": -0.62}, "core's_part_of_a_in_HSE06_MHz": 2.33, "axial_b_MHz": {"HSE06": -3.01, "DD-PBE0": -2.97, "r²SCAN": -3.61, "PBEsol": -4.1}, "principal_values_in_HSE06_MHz": [-7.91, 1.13, 1.1], "axis_of_b_in_HSE06": "-0.18 0.03 0.98", "quadrupole_coupling_eQVzz/h_MHz": {"HSE06": 6.43, "DD-PBE0": 6.42, "r²SCAN": 6.24, "PBEsol": 6.27}, "η_in_HSE06": 0.05}], "agreement_between_methods": {"about": "Each is against HSE06. The overlap is 1 − Σ|s − s′|/Σ(|s| + |s′|) over all atoms, and is 1 where their spins are the same. The counts and the mean are over the shells above that have a principal value of 5 MHz or more in HSE06, and the mean is of the changes' sizes, in the principal value whose axis lies nearest to that of HSE06's largest. DD-PBE0 has nearly HSE06's share of exact exchange in this host, so their agreement is little test.", "DD-PBE0": {"overlap_of_the_atoms'_spins": 1.0, "shells_with_the_same_sign_of_a": "8 of 8", "same_strongest_shell": true, "mean_change_in_the_largest_principal_value_percent": 1}, "r²SCAN": {"overlap_of_the_atoms'_spins": 0.97, "shells_with_the_same_sign_of_a": "8 of 8", "same_strongest_shell": false, "mean_change_in_the_largest_principal_value_percent": 15}, "PBEsol": {"overlap_of_the_atoms'_spins": 0.9, "shells_with_the_same_sign_of_a": "7 of 8", "same_strongest_shell": true, "mean_change_in_the_largest_principal_value_percent": 18}}, "host_crystal": {"space_group": "C2/m", "primitive_cell_Å": ["0.0000 3.0398 0.0000", "-1.3888 0.0000 5.6410", "6.1283 -1.5199 0.0022"], "supercell_matrix": [[-2, -2, -1], [-4, 1, 0], [1, -1, -2]], "nearest_image_Å": 12.6}, "run_times": ["a rough start in PBEsol or PBEsol+U, an HSE06 relaxation, and the couplings in HSE06 and then in the three other methods, in VASP (170 atoms): 7,030 s on 32 vCPUs (Intel Xeon)."]}